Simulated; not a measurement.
{"formula": "FeNi4Ru", "space_group": "P-1", "property": "orbital make-up of the electronic states", "method": {"name": "r²SCAN, with Löwdin's projections of the states", "program": "our DFT code", "known_error": "In our tests on 61 crystals, our DFT code and VASP agreed within 0.05 eV on a centre and 1 point on a share nine times in ten, but another choice of orbitals often changes a share by 10 to 60% of itself, and typically moves a centre by 0.1 eV, or by 0.3 for an early metal's d and 0.7 for a metal's p."}, "notes": ["Our DFT code projects the states on free atoms' orbitals, made orthogonal by Löwdin's method, and our own script averages over energy, so counts and shares are approximate.", "A shell's centre is the mean energy of the middle 80% of its filled states, over all its element's atoms, and its marks are the means around their 10% and 90% points. Its count includes its share of the bonds, so a formally empty shell has one too.", "Energies are from the Fermi level, and states are counted down to −12 eV. A shell may have gaps between its marks, so its centre is a mean and needn't be a level. Weight in a distant band can pull a mark far out, and the centre too.", "Densities of states are of both spins, and are converged to about 5%, except beside narrow peaks and in dips. Those at the Fermi level are averaged over about 0.1 eV, so beside a steep edge they take in its tail.", "The rest of the states lies in shells that aren't named, such as most elements' outer s, or in no orbital, as between the atoms. Most metals' empty p shells aren't projected on, so their neighbours' counts and shares take in part of that weight.", "The remaining notes are on the crystal's structure and ground state.", "r²SCAN puts the magnetic metals Cr, Fe and Co too low in energy beside many of their compounds, so one that has been made can seem unstable, most of all where that element is among its competing phases.", "r²SCAN can give a metal moments that are too large, or that the real one lacks, and can choose the wrong order."], "values": {"filled_shells": {"Fe 3d": {"electrons_per_atom": 6.6, "centre_eV": -3.5, "lower_mark_eV": -5.3, "upper_mark_eV": -1.2}, "Ni 3d": {"electrons_per_atom": 8.8, "centre_eV": -2.3, "lower_mark_eV": -4.3, "upper_mark_eV": -0.8}, "Ru 4d": {"electrons_per_atom": 7.4, "centre_eV": -3.13, "lower_mark_eV": -5.4, "upper_mark_eV": -0.5}}, "states_at_the_fermi_level_per_eV_per_atom": 0.93, "mean_states_per_eV_per_atom_in_ranges_from_the_fermi_level": {"−1.5 to 0 eV": 1.52, "−0.3 to 0 eV": 0.92, "0 to 0.3 eV": 0.85, "0 to 1.5 eV": 0.87}, "shares_at_the_fermi_level_percent": {"Ni 3d": 58, "Ru 4d": 22, "Fe 3d": 10, "the rest": 9}, "states_at_the_fermi_level_per_eV_per_atom_of_its_element": {"Fe 3d": 0.57, "Ni 3d": 0.81, "Ru 4d": 1.25}}, "structure": {"cell": {"a": 4.38, "b": 5.061, "c": 6.661, "alpha": 100.6, "beta": 96.45, "gamma": 106.96}, "sites": [["Fe", "2i", 0.2395, 0.2818, 0.4211], ["Ni", "2i", 0.2491, 0.1158, 0.7456], ["Ni", "2i", 0.2516, 0.6254, 0.7368], ["Ni", "2i", 0.2501, 0.9655, 0.0861], ["Ni", "2i", 0.2545, 0.7915, 0.413], ["Ru", "2i", 0.2484, 0.4617, 0.0763]], "relaxed_in": "r²SCAN", "starting_structure": "a calculated one from the Alexandria database"}, "ground_state": {"method": "r²SCAN", "program": "our DFT code", "energy_above_hull_meV_per_atom": 105, "magnetic_order": "ferromagnetic"}, "notes_on_the_results": {"notes": ["Within 1.5 eV of the Fermi level the density of states, per eV and atom and averaged over about 0.1 eV, is highest (2.54) at −1.40 eV. Within 1.5 eV of the Fermi level it is lowest (0.72) at +0.75 eV."]}, "run_times": {"this_property": ["Our DFT code, r²SCAN single point with density of states (12 atoms, 432 k-points, 2,240-point k-mesh for the density of states, spin-polarised): 6.4 min on 16 vCPUs (Intel Xeon)."]}}